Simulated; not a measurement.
{"formula": "BaIn2Se4", "space_group": "Cccm", "property": "electric field gradients and quadrupole couplings", "method": {"name": "r²SCAN+rVV10", "program": "dft", "known_error": "In our tests on 74 crystals, 83 quadrupole couplings of various elements lay typically 10% from the measured ones, and within 25% four times in five, though small ones can be far off."}, "notes": ["The gradients are for atoms at rest. Vzz is the tensor's principal value of largest size. A coupling is the size of eQVzz/h, for the isotope's tabulated quadrupole moment Q (Stone, IAEA, INDC(NDS)-0833, 2021). A site's number counts its element's sites in the structure's order.", "Spin–orbit coupling is left out, which can move the gradients at and beside In. In our tests it moved some heavy elements' by next to nothing, and Bi's in Bi₂Se₃ by over half.", "The remaining notes are on the crystal's structure and ground state.", "The gap in r²SCAN+rVV10 is typically 20 to 30% too narrow, by our tests."], "caution": "The crystal's structure or ground state is in some doubt; see the notes after the results.", "values": {"sites": {"Ba": {"Vzz_1e21_V_per_m2": 4.15, "asymmetry": 0.71, "isotope": "137Ba", "quadrupole_coupling_size_MHz": 23.7, "highest_NQR_line_MHz": 12.8}, "In": {"Vzz_1e21_V_per_m2": -6.17, "asymmetry": 0.52, "Vzz_axis": "at 20° to its shortest bond (to Se)", "isotope": "115In", "quadrupole_coupling_size_MHz": 115, "highest_NQR_line_MHz": 18.8}, "Se1": {"Vzz_1e21_V_per_m2": -22.4, "asymmetry": 0.24}, "Se2": {"Vzz_1e21_V_per_m2": -22.2, "asymmetry": 0.4}}}, "structure": {"cell": {"a": 6.778, "b": 11.29, "c": 11.413}, "sites": [["Ba", "4a", 0, 0, 0.25], ["In", "8l", 0.0021, 0.2672, 0], ["Se", "8k", 0.25, 0.25, 0.1742], ["Se", "8l", 0.2275, 0.9239, 0]], "relaxed_in": "r²SCAN+rVV10", "starting_structure": "a calculated one from the Open Quantum Materials Database"}, "ground_state": {"method": "r²SCAN+rVV10", "program": "dft", "energy_above_hull_meV_per_atom": 7, "magnetic_order": "none"}, "notes_on_the_results": {"notes": ["By Löwdin's projections, In's p orbital along the axis of Vzz holds 0.53 electrons, and the two across it 0.52 each on average. These counts move charge from anions to cations, so they compare only between sites with like neighbours, and to about 0.03 electron. In our tests an imbalance of under 0.2 electron followed the gradient poorly.", "The remaining notes are on the crystal's structure and ground state.", "The crystal lies 7 meV per atom above another structure of this formula, one from the Materials Project in space group Fddd."]}, "run_times": {"this_property": ["r²SCAN+rVV10 single point with electric field gradients (14 atoms, 108 k-points): 12 s on 16 vCPUs (AMD EPYC).", "r²SCAN+rVV10 single point (14 atoms, 108 k-points): 13 s on 16 vCPUs (AMD EPYC).", "Together these used 6.7 vCPU-minutes."]}}